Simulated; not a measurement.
{"formula": "BaRh4B", "space_group": "P6/mmm", "property": "electric field gradients and quadrupole couplings", "method": {"name": "r²SCAN", "program": "dft", "known_error": "In our tests on 74 crystals, none a known magnet or with a U, 83 quadrupole couplings lay typically 10% from the measured ones, but small ones can be far off, and in four salts with nearly degenerate d orbitals Fe's Mössbauer splittings were mostly 1.6 to 3 times too large."}, "notes": ["The gradients are for atoms at rest. Vzz is the tensor's principal value of largest size. A coupling is the size of eQVzz/h, for the isotope's tabulated quadrupole moment Q (Stone, IAEA, INDC(NDS)-0833, 2021). A site's number counts its element's sites in the structure's order.", "The gradients are those of the magnetic state, whose order, uneven filling of the orbitals or slight distortion can give a site a gradient or an asymmetry that the structure's symmetry forbids. Where it makes a site's atoms differ, the largest is given. An NQR line leaves out the hyperfine field of that order, which would split it."], "caution": "The crystal's structure or ground state is in some doubt; see the notes after the results.", "values": {"sites": {"Ba1": {"Vzz_1e21_V_per_m2": 13.4, "asymmetry": 0.0, "isotope": "137Ba", "quadrupole_coupling_size_MHz": 76.6, "highest_NQR_line_MHz": 38.3}, "Ba2": {"Vzz_1e21_V_per_m2": 25.9, "asymmetry": 0.0, "isotope": "137Ba", "quadrupole_coupling_size_MHz": 148, "highest_NQR_line_MHz": 73.9}, "Rh1": {"Vzz_1e21_V_per_m2": -3.11, "asymmetry": 0.0}, "Rh2": {"Vzz_1e21_V_per_m2": -5.78, "asymmetry": 0.2}, "B": {"Vzz_1e21_V_per_m2": -0.4, "asymmetry": 0.0, "Vzz_axis": "along c", "isotope": "11B", "quadrupole_coupling_size_MHz": 0.394, "highest_NQR_line_MHz": 0.197}}}, "structure": {"cell": {"a": 5.63, "c": 7.128}, "sites": [["Ba", "1a", 0, 0, 0], ["Ba", "1b", 0, 0, 0.5], ["Rh", "2c", "1/3", "2/3", 0], ["Rh", "6i", 0.5, 0, 0.3006], ["B", "2d", "1/3", "2/3", 0.5]], "relaxed_in": "r²SCAN", "starting_structure": "a calculated one from the Alexandria database"}, "ground_state": {"method": "r²SCAN", "program": "dft", "energy_above_hull_meV_per_atom": 53, "magnetic_order": "ferromagnetic"}, "notes_on_the_results": {"notes": ["By Löwdin's projections, B's p orbital along the axis of Vzz holds 0.88 electrons, and the two across it 0.77 each on average. These counts move charge from anions to cations, so they compare only between sites with like neighbours, and to about 0.03 electron. In our tests an imbalance of under 0.2 electron followed the gradient poorly.", "At Ba1, Ba2, Rh1 and Rh2, a coarser mesh of k-points may change the gradient by up to a quarter, or by 0.04 × 10²¹ V/m² where it is small.", "The remaining notes are on the crystal's structure and ground state.", "DFT often gives a metal weak moments that the real one lacks, so this one's may not be real.", "The ground state leaves out spin–orbit coupling, which is strong on Rh, and can change or remove the moments, and with them the order and any gap."]}, "run_times": {"this_property": ["r²SCAN single point with electric field gradients, 2 runs (12 atoms, spin-polarised): 30 s (567 k-points) and 80 s (1,296 k-points) on 16 vCPUs.", "r²SCAN single point (12 atoms, 567 k-points, spin-polarised): 31 s on 16 vCPUs (Intel Xeon).", "Together these used 38 vCPU-minutes."]}}